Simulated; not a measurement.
{"formula": "C14H8Mn2N2O10", "space_group": "P2_1/c", "property": "magnetic ground state among collinear orders", "method": {"name": "r²SCAN+rVV10", "program": "dft", "known_error": "On insulators without a U in our tests, it told rightly whether a magnet has a net moment or is an antiferromagnet in 124 of 135, missed measured ordered moments by 0.4 μB on average, and gave an order to 9 of 22 that really have none. Its competing phases and elements may have used any of our builds. Put on one zero, their energies agreed within 0.13 meV per atom in nine of ten, but about one magnetic run in fifty ended in another state."}, "notes": ["The moments are spins alone, and a site's is that within a sphere whose radius is about 0.4 of its atom's shortest bond.", "Without a U, the gap in r²SCAN+rVV10 of a compound with moments on an open d shell can be several times too narrow."], "caution": "Some of these results are doubtful; see the notes after them.", "values": {"magnetic_order": "antiferromagnetic", "kind_of_order_is_decided_in_this_method": true, "net_moment_μB_per_formula_unit": 0.0, "site_moments_μB": {"Mn": [4.16, -4.16]}, "list_of_orders": [{"order": "the ground state's order (spins opposed in all of the Mn–Mn pairs at 3.52 Å, all at 3.76 Å, all at 5.58 Å and none at 9.60 Å)", "energy_meV_per_magnetic_atom": -4.5}, {"order": "spins opposed in all of the Mn–Mn pairs at 3.52 Å, all at 3.76 Å, all at 5.58 Å and all at 9.60 Å", "energy_meV_per_magnetic_atom": -4.1}, {"order": "spins opposed in all of the Mn–Mn pairs at 3.52 Å, all at 3.76 Å, none at 5.58 Å and all at 9.60 Å", "energy_meV_per_magnetic_atom": -3.2}, {"order": "spins opposed in none of the Mn–Mn pairs at 3.52 Å, all at 3.76 Å, half at 5.58 Å and half at 9.60 Å", "energy_meV_per_magnetic_atom": -3.1}, {"order": "parallel spins", "energy_meV_per_magnetic_atom": 0}]}, "structure": {"cell": {"a": 11.288, "b": 5.271, "c": 14.811, "beta": 122.63}, "sites": [["N", "4e", 0.2103, 0.1668, 0.244], ["H", "4e", 0.1326, 0.2451, 0.4691], ["H", "4e", 0.2162, 0.0225, 0.5599], ["H", "4e", 0.363, 0.1576, 0.9995], ["H", "4e", 0.4716, 0.7537, 0.8548], ["Mn", "4e", 0.015, 0.2343, 0.5902], ["C", "4e", 0.1277, 0.0155, 0.811], ["C", "4e", 0.2366, 0.2095, 0.8312], ["C", "4e", 0.2447, 0.6727, 0.6539], ["C", "4e", 0.2935, 0.5257, 0.7552], ["C", "4e", 0.3495, 0.2325, 0.4329], ["C", "4e", 0.4095, 0.5961, 0.8537], ["C", "4e", 0.44, 0.0347, 0.4462], ["O", "4e", 0.0434, 0.5503, 0.2162], ["O", "4e", 0.1224, 0.101, 0.5057], ["O", "4e", 0.1234, 0.6112, 0.5757], ["O", "4e", 0.1307, 0.5572, 0.3936], ["O", "4e", 0.322, 0.6561, 0.1551]], "relaxed_in": "r²SCAN+rVV10", "starting_structure": "a measured one from the Crystallography Open Database"}, "ground_state": {"method": "r²SCAN+rVV10", "program": "dft", "energy_above_hull_meV_per_atom": 167}, "notes_on_the_results": {"notes": ["By their coarse meshes of k-points, the list's energies can be several meV off.", "Spins are opposed in all of the Mn–Mn pairs at 3.52 Å and in all at 3.76 Å. The spins form alternating (010) layers, 2.6 Å apart.", "This is the lowest state found from 11 collinear starts. The list's distances and energies, per Mn, are from rougher runs with fewer k-points, on the structure relaxed from parallel spins. With the full k-points, and relaxed only where that promised a gain, this state lies 4.5 meV per Mn below parallel spins. Relaxing this order promised next to no gain, so its structure is the one to which the parallel start relaxed. The list leaves out further states, from −2.8 up."]}}